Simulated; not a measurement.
{"formula": "Zn2As2O7", "space_group": "C2/m", "property": "refractive index and optical absorption", "method": {"name": "r²SCAN by independent particles, moved to HSE06's gap, without excitons, local fields, phonons or spin–orbit coupling", "program": "dft", "known_error": "In our tests on 54 crystals with direct gaps over 1.2 eV, it missed the refractive index measured below the gap by 3% on average, while Abbe numbers were about a quarter too high, and absorption near the edge was often only half the measured."}, "notes": ["The remaining notes are on the crystal's structure and ground state.", "The gap in r²SCAN is typically 20 to 30% too narrow, by our tests."], "structure": {"cell": {"a": 6.678, "b": 8.447, "c": 4.794, "beta": 104.77}, "sites": [["Zn", "4g", 0, 0.3079, 0], ["As", "4i", 0.2299, 0, 0.4036], ["O", "2c", 0, 0, 0.5], ["O", "4i", 0.4043, 0, 0.7265], ["O", "8j", 0.2309, 0.1656, 0.2121]], "relaxed_in": "r²SCAN", "starting_structure": "a calculated one from the Materials Project"}, "values": {"refractive_index_at_long_wavelengths": 1.81, "electronic_permittivity": 3.26, "refractive_index_at_589_nm": 1.83, "refractive_index_at_589_nm_by_polarisation": {"at 33° from a": 1.82, "at 48° from c": 1.83, "along b": 1.84}, "birefringence_at_long_wavelengths": 0.018, "birefringence_at_589_nm": 0.017, "abbe_number": 45, "onset_of_direct_absorption_at_1_per_μm_eV": 4.81, "onset_above_band_gap_eV": 0.64, "onset_of_direct_absorption_at_10_per_μm_eV": 5.84, "direct_absorption_at_589_nm_per_μm": 0, "efficiency_of_an_ideal_solar_cell_0.5_μm_thick_by_direct_absorption_percent": 0.0}, "ground_state": {"method": "r²SCAN", "program": "dft", "energy_above_hull_meV_per_atom": 10, "magnetic_order": "none"}, "notes_on_the_results": {"notes": ["Every transition is moved up by 1.39 eV, which makes the least direct gap 4.64 eV, as in HSE06. The band gap in HSE06 is 4.17 eV, and without phonons nothing is absorbed between the two.", "The transition across r²SCAN's least direct gap, at Γ, is forbidden or nearly so: its Kane energy 2|p|²/m is under 0.01 eV. The first transition at that point whose mean Kane energy is 1 eV or more lies 0.13 eV higher.", "Some polarisation reaches 1 per μm at 4.77 eV, and at 5.04 eV all of them do, a spread of 0.27 eV. The first polarisation lies at 33° from a and the last at 45° from c, 88° apart.", "Up to 12 eV, the mean ε₂, smoothed by 0.1 eV, has a peak of 2.5 at 8.4 eV.", "The onsets share the error of HSE06's gap. In our tests on crystals other than halides to which it gave 4 to 6 eV, HSE06 missed 14 measured band gaps by 0.4 eV on average, nearly always too narrow, and 28 edges of absorption by as much, either way.", "The remaining notes are on the crystal's structure and ground state.", "Another structure of this formula, a measured one (COD 2104874) in space group C2/c, lies 10 meV per atom below the crystal."]}, "run_times": {"this_property": ["HSE06 single point with band energies (11 atoms, 80 k-points, bands at 2 k-points): 18 s on 16 vCPUs (AMD EPYC).", "r²SCAN single point with independent-particle optics (11 atoms, 144 k-points, 79 bands, k·p interpolation between the k-points): 39 s on 4 vCPUs (AMD EPYC).", "r²SCAN single point with independent-particle optics (11 atoms, 144 k-points, 1 k-point for the optics, 17 empty bands): 16 s on 4 vCPUs (AMD EPYC).", "Together these used 8.5 vCPU-minutes."]}}